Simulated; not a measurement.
{"formula": "RuAl", "space_group": "Pm-3m", "property": "the elastic constants, and the bulk, shear and Young's moduli", "method": {"name": "small strains, starting from the crystal as relaxed in revPBE+D3", "program": "our DFT code", "run_in": "revPBE+D3", "as_run": ["Our DFT code strained the relaxed crystal, in revPBE+D3."], "in_general": "The cell is strained slightly along each independent direction, its atoms are relaxed, and the elastic constants are read from the stresses, in the ground state's own method and magnetic order. The moduli are Hill's means for a dense polycrystal at 0 K. They say how a perfect crystal gives at first, and nothing of when it yields or breaks. Our DFT code, VASP or ABINIT gives the forces and stresses, and our own scripts fit the constants to them. Outside our DFT code they also relax the atoms, and they correct VASP's stress for its cutoff."}, "notes": ["Our DFT code strained the relaxed crystal, in revPBE+D3."], "values": {"bulk_modulus_in_GPa": 228, "shear_modulus_in_GPa": 124, "Young's_modulus_in_GPa": 315}, "structure": {"cell": {"a": 2.958}, "sites": [["Ru", "1a", 0, 0, 0], ["Al", "1b", 0.5, 0.5, 0.5]], "relaxed_in": "revPBE+D3", "starting_structure": "a measured one from the Crystallography Open Database"}, "notes_on_the_results": {"notes": ["Elastic constants in GPa (atoms relaxed under strains of about 2%): C₁₁ = 356, C₁₂ = 164, C₄₄ = 147.", "A polycrystal, by Hill's mean: bulk modulus 228 GPa, shear modulus 124 GPa, Young's modulus 315 GPa, Poisson's ratio 0.27."]}, "run_times": {"this_calculation": ["Our DFT code, revPBE+D3 relaxation in a fixed cell for the elastic constants, 2 runs (2 atoms, 28×28×28 k-mesh, 1 step): 4 to 7 s each on 16 vCPUs (AMD EPYC)."]}}